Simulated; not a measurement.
{"series": "Substitutional Hf at the 90° Shockley partial (double period) in diamond-cubic elements", "what_changes": "the host", "about": "These values are gathered from the members' own records, and the series may have further members that aren't given here. A pair of members is compared in the methods that have both. The methods disagree on it if two put it in opposite orders, each by more than any stated margin, and it's otherwise too close to tell if one is within that margin. Signs are counted likewise. A percentage is null where the mean size is within the margin. Agreement between methods doesn't show that they're right.", "quantities": [{"quantity": "the binding energy at the best place found, with the Fermi level at mid-gap unless a note says otherwise, in eV (positive for attraction)", "methods_and_checks": ["Plane-wave PAW DFT, on periodic arrays of dislocations 1 to 4 nm apart. r²SCAN relaxed the structures, and the other methods are single points. This kind of calculation missed its small check against measurements. In Si, r²SCAN binds neutral O 44% and neutral B 90% more strongly than measured, and neutral Au 53% more weakly, though measurements average over sites. A weaker check of sites, mostly against images of nitride alloys, passed with 9 of 10: in eight cases in GaN, AlN and diamond (four from one experiment) r²SCAN puts the solute on the observed side of the core, as its size alone would, and in GaN it picks the dislocation that gathers more Al, but not the one that gathers more Mg. Binding energies in other hosts, and the charge levels, are unchecked."], "members": [{"member": "Si", "r²SCAN": 1.18, "HSE06": 1.19, "dielectric-dependent r²SCAN hybrid": 1.17}, {"member": "Ge", "note": "Its record lists doubts.", "r²SCAN": 1.3, "HSE06": 1.36, "dielectric-dependent r²SCAN hybrid": 1.27}], "agreement": {"margin": 0.03, "all methods": {"on_each_member's_sign": {"agree": 2, "disagree": 0}, "on_each_pair's_order": {"agree": 1, "disagree": 0}}, "HSE06 against r²SCAN": {"on_each_member's_sign": {"agree": 2, "disagree": 0}, "on_each_pair's_order": {"agree": 1, "disagree": 0}, "mean_difference": 0.035, "mean_absolute_difference_as_percent_of_the_mean_size": 2.8, "mean_absolute_difference_in_changes_between_members_as_percent_of_their_mean_size": 41.7}, "dielectric-dependent r²SCAN hybrid against r²SCAN": {"on_each_member's_sign": {"agree": 2, "disagree": 0}, "on_each_pair's_order": {"agree": 1, "disagree": 0}, "mean_difference": -0.02, "mean_absolute_difference_as_percent_of_the_mean_size": 1.6, "mean_absolute_difference_in_changes_between_members_as_percent_of_their_mean_size": 16.7}}}]}